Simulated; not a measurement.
{"formula": "Sc2WO6", "space_group": "P4_2/mnm", "property": "large polarons", "method": {"name": "r²SCAN, by Fröhlich's model and Feynman's solution of it, from the band masses, the Born charges and the vibrations at Γ", "program": "dft", "known_error": "In our tests on six simple semiconductors and halides, the electrons' coupling lay within 20% of the value that follows from measurements in five (listed by Devreese, arXiv:cond-mat/0004497) and was half of it in CuCl (whose measured phonon we took from memory), and holes, edges of d or f bands and compounds of Pb, Bi or Po weren't tested."}, "notes": ["Spin–orbit coupling is left out. Where the edge is made of the p, d or f levels of W, it can change a mass severalfold, and the other values change with the mass.", "Masses are in electron masses, at the polar phonons' energy from each band edge, and α is the Fröhlich coupling. The model leaves out short-range forces, which can trap a carrier whatever its α.", "Here k is in the reciprocal vectors of the cell that is given.", "The remaining notes are on the crystal's structure and ground state.", "The gap in r²SCAN is typically 20 to 30% too narrow, by our tests.", "With spin–orbit coupling a gap in r²SCAN is usually too narrow, so it needn't be nearer the real one than the gap without."], "caution": "Some of these results are doubtful; see the notes after them.", "structure": {"cell": {"a": 4.754, "c": 9.333}, "sites": [["Sc", "4e", 0, 0, 0.3336], ["W", "2a", 0, 0, 0], ["O", "4f", 0.2875, 0.2875, 0], ["O", "8j", 0.3101, 0.3101, 0.347]], "relaxed_in": "r²SCAN", "starting_structure": "a calculated one from the Alexandria database"}, "values": {"electron_frohlich_coupling": 3.32, "electron_polaron_binding_meV": 299, "electron_polaron_mass_m_e": 5.0, "hole_frohlich_coupling": 3.12, "hole_polaron_binding_meV": 281, "hole_polaron_mass_m_e": 4.1, "mean_longitudinal_polar_phonon_meV": 86}, "ground_state": {"method": "r²SCAN", "program": "dft", "energy_above_hull_meV_per_atom": 9, "magnetic_order": "none"}, "notes_on_the_results": {"notes": ["ε∞ is 5.07 and ε₀ is 34.2, and 1/ε∞ − 1/ε₀, as a mean over directions, is 0.168. The longitudinal polar modes that screen most lie between 56 and 99 meV.", "Electrons, at a point near k = (0.19, 0, 0): the conductivity mass is 2.1, and α uses ⟨√m⟩² = 2.4. Summed over the polar modes, α is 3.32, and with a mean phonon of 86 meV the length √(ħ/2mω) is 4.3 Å. The polaron is bound by 299 meV, and its mass is 5.0. With the band's anisotropy, the coupling is taken to add to the polaron's mass as α = 3.76 would in a round band. By direction and band, the masses run from about 1.2 to 4.5 or more, so one mass stands for them only roughly. So heavy a carrier, with so short a length, may really be a small polaron, which this model doesn't describe.", "Holes, at Γ: the conductivity mass is 2.1, and α uses ⟨√m⟩² = 2.1. Summed over the polar modes, α is 3.12, and with a mean phonon of 86 meV the length √(ħ/2mω) is 4.5 Å. The polaron is bound by 281 meV, and its mass is 4.1. So heavy a carrier, with so short a length, may really be a small polaron, which this model doesn't describe.", "The remaining notes are on the crystal's structure and ground state.", "The crystal lies 9 meV per atom above another structure of this formula, one built by analogy with a form of Sc₂TeO₆, in space group P321."]}, "run_times": {"this_property": ["r²SCAN DFPT Γ-point phonons, permittivity and Born charges with their ground state (18 atoms, 64 k-points, 64-point k-mesh for the field's response in a reduced basis): 5.1 min on 16 vCPUs (AMD EPYC).", "r²SCAN single point with band energies (18 atoms, 75 k-points, bands at 99 k-points): 12 s on 16 vCPUs (AMD EPYC).", "r²SCAN single point with band energies, 3 runs (18 atoms, 75 k-points): from 3 s (bands at 1 k-point) to 8 s (bands at 49 k-points) on 4 vCPUs (AMD EPYC), summing to 15 s.", "Together these used 86 vCPU-minutes."]}}